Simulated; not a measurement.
{"formula": "TiVCAs", "space_group": "P-3m1", "property": "Bader charges", "method": {"name": "r²SCAN, with Bader's analysis of the density", "program": "our DFT code", "known_error": "In our tests on over 100 crystals, our DFT code's and VASP's mean charges of an element differed by 0.01 e in the median, and by about 0.3 e at most, in perchlorates, where our DFT code's match a calculation with all the electrons."}, "notes": ["Sites are numbered by element in the order of the structure's list, and are given only where an element's atoms differ by 0.05 e or more.", "A Bader charge is not an oxidation state: in a salt it's usually smaller, and in an alloy it also counts how the atoms share the space.", "Our own script averages the atoms' charges, and gives any maximum of the density on a bond between two like atoms of a non-metal or metalloid to those atoms.", "Electrons between the atoms, as in an electride, count as an atom's unless the density has a maximum there."], "values": {"mean_charges_e": {"Ti": 1.58, "V": 1.36, "C": -1.89, "As": -1.06}, "charges_of_unlike_sites_e": {"C1": -2.02, "C2": -1.77}, "mean_basin_volumes_Å3": {"Ti": 8.9, "V": 8.7, "C": 12.5, "As": 19.8}}, "structure": {"cell": {"a": 3.155, "c": 11.569}, "sites": [["Ti", "2d", "1/3", "2/3", 0.0987], ["V", "2d", "1/3", "2/3", 0.4116], ["C", "1a", 0, 0, 0], ["C", "1b", 0, 0, 0.5], ["As", "2d", "1/3", "2/3", 0.7388]], "relaxed_in": "r²SCAN", "starting_structure": "a calculated one from the Open Quantum Materials Database"}, "ground_state": {"method": "r²SCAN", "program": "our DFT code", "energy_above_hull_meV_per_atom": 0, "magnetic_order": "none"}, "run_times": {"this_property": ["Our DFT code, r²SCAN single point with Bader charges (8 atoms, 1,215 k-points): 23 s on 4 vCPUs (AMD EPYC)."]}}